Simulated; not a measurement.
{"material": "amorphous SiO₂/largely crystalline HfO₂ with an oxide layer of Ge, at 10.9×10¹⁴ cations/cm²", "family": "thinner and thicker dipole layers between amorphous silica and largely crystalline hafnia", "design": {"dopant": "Ge", "codopant": null, "share": 50, "cations": 12}, "added_cations_1e14_per_cm2": {"Ge": 10.88}, "method": "Learned potentials made this structure. NEP89 quenched the two films, and PET-MAD relaxed them, and then, with every mass set to 25 u, melted the middle of the stack at 5000 K, held it at 3200 K for 4.5 ps, cooled it to 1400 K in 9 ps and then to 100 K, and relaxed it. r²SCAN at 500 eV (PAW, Γ point, dipole correction) then relaxed it for up to 12 steps, towards 0.12 eV/Å. Atoms tagged 0 stayed where the potentials put them, and those tagged 2 moved as one body. The undoped stacks' and crystalline oxides' values were calculated beforehand in the DFT code, with the same PAW files. A threshold shift is the vacuum step of a blank, which is the same stack with a layer of HfO₂, less this stack's. The blank's layer has as many cations as this one. What HSE06 adds to the blank is taken from a blank with eight. No cell was tested for whether bonds still join the silica to the hafnia.", "check_against_measurements": "At this dose the method failed its check. With La, Al and Y, mean shifts from the blank were 0.37 V off, where predicting no shift gives 0.29, though the three came out in the measured order. From the stack with no layer, which wasn't the check's zero, they were 0.20 V off. The measured values were interpolated or scaled from other doses, and the other elements and quantities are unchecked at this one. No measured shift was compared for Ge.", "limits": "There is no silicon channel, gate metal or fixed charge, and the layer was put at the interface by hand. The potentials have no explicit long-range electrostatics. PET-MAD's energies favour large dipoles more than r²SCAN's do, so it probably exaggerates differences between layers. The slab's free faces can set its gap. The melt's height is fixed by an assumed volume for each oxide, which the added thickness mostly repeats.", "note": "This is one small glass. Its step scatters from glass to glass by 0.6 to 1.2 V, depending on the layer, so only the mean of many is a prediction. A state's shares are as the DFT code divides it among the atoms, and another division would give other shares.", "zero_of_the_shifts": "The blank only adds HfO₂ to HfO₂, which should shift nothing, yet its vacuum step lies 0.41 ± 0.05 V from that of the stack with no layer, for an unknown cause. So the zero of these shifts is unsure by about that much, and those from the blank were mostly more negative than the measured ones. This layer's mean shift is negative from the blank and positive from the stack with no layer, so the calculation doesn't show which way it moves a threshold.", "threshold_shift_of_all_cells_V": {"mean": -0.323, "standard_error": 0.074, "cells": 127, "mean_from_the_stack_with_no_layer": 0.088}, "r2SCAN": {"vacuum_step_hafnia_less_silica_eV": -4.102, "slab_gap_eV": 0.892, "highest_filled_state_shares": {"Si": 0.05, "O": 0.95, "Hf": 0.0, "Ge": 0.0}, "lowest_empty_state_shares": {"Si": 0.01, "O": 0.59, "Hf": 0.09, "Ge": 0.31}, "threshold_shift_V": 2.488, "largest_force_left_eV_per_angstrom": 0.078, "dopants": {"Ge": {"effective_coordination_number": 3.94, "oxygen_bond_angstrom": 1.758, "share_of_its_oxygens_on_Si": 0.37, "share_of_its_oxygens_on_Hf": 0.49}}, "Si_O_Si_bridges": 40, "oxygens_on_one_Si": 17, "O_O_bonds": 0}, "structure_from_the_learned_potentials": {"cell_angstrom": [10.5, 10.5, 30.0], "elements": "Si O Si O O Si Si O Si O O O O Si O Si O O O O Si O Si O O Si Si Si O O O O Si O O Si O O O Si O O O Si O Si O O O O O O O Si Si O O O O O O O Si Si Si O Si O O Si O O Hf Hf Hf Hf Hf O O O Hf Hf O Hf Hf O O O O O O Hf O O O O O O Hf Hf O Hf O O O O O O Hf O O O Hf O Hf O Hf Hf O O O O O Hf O Hf O O O O O Hf Hf O Hf Hf O O O O O O O O Ge Ge O Ge Ge O O O O O O O O Ge O O Ge O O O O O Ge O Ge O O Ge O O Ge Ge O O Ge O", "tags": "111100101001000000000101111000010101001010100010101100110001111111110011222122222111221121121212111112121112121222121121221212121221122121112122111111111111111111111111111111111111", "positions_angstrom": [[7.865, 5.114, 8.716], [8.124, 2.699, 12.082], [2.616, 1.866, 10.276], [4.095, 9.841, 13.414], [0.617, 8.298, 5.59], [5.634, 7.336, 8.27], [5.179, 4.413, 13.391], [6.863, 6.361, 8.72], [5.58, 10.306, 13.734], [8.092, 10.269, 7.666], [0.619, 5.64, 5.725], [4.66, 7.735, 9.514], [3.835, 1.949, 5.099], [0.667, 4.243, 6.555], [4.625, 6.351, 7.444], [8.202, 0.136, 6.071], [4.425, 3.103, 7.341], [7.179, 9.641, 5.26], [0.771, 4.534, 8.154], [8.822, 2.155, 8.3], [4.677, 1.736, 8.179], [7.422, 4.271, 10.074], [8.435, 2.931, 6.933], [2.372, 9.0, 9.559], [6.399, 2.6, 16.643], [2.614, 3.907, 12.296], [0.807, 2.494, 14.073], [1.352, 7.004, 6.186], [7.817, 1.752, 5.948], [5.42, 7.312, 5.098], [9.778, 3.491, 6.233], [0.213, 10.185, 10.477], [3.579, 0.453, 5.742], [6.078, 0.832, 12.573], [2.006, 3.444, 6.123], [3.098, 7.598, 10.052], [9.753, 10.49, 5.591], [1.272, 7.04, 7.819], [4.576, 5.413, 14.517], [5.799, 8.831, 5.664], [3.314, 7.718, 11.681], [2.869, 7.014, 5.637], [2.079, 3.283, 10.9], [7.788, 0.97, 8.714], [6.238, 1.427, 8.503], [0.658, 9.84, 6.087], [9.345, 5.733, 8.686], [2.009, 0.063, 5.533], [0.04, 6.795, 10.498], [0.725, 9.852, 7.696], [7.89, 0.512, 10.244], [5.459, 0.535, 15.264], [3.978, 0.544, 7.32], [3.627, 3.347, 5.945], [9.631, 6.67, 11.813], [1.742, 1.192, 9.098], [5.976, 8.555, 7.257], [4.214, 4.76, 5.346], [7.401, 4.099, 7.456], [2.275, 6.225, 9.769], [8.483, 7.824, 12.091], [4.098, 1.968, 9.68], [7.74, 4.223, 11.652], [0.644, 6.028, 9.003], [8.216, 8.926, 13.248], [4.181, 4.191, 12.141], [1.267, 10.119, 9.182], [9.002, 5.183, 11.882], [4.566, 9.791, 5.181], [4.319, 6.324, 5.841], [2.529, 0.832, 11.536], [1.958, 5.291, 12.821], [6.985, 4.328, 23.37], [9.573, 2.574, 24.469], [4.322, 9.577, 24.462], [5.55, 2.609, 20.73], [9.575, 9.574, 24.466], [8.426, 0.828, 24.894], [5.576, 6.075, 22.886], [2.855, 6.076, 23.081], [1.739, 4.327, 23.373], [5.956, 6.16, 20.681], [4.546, 0.774, 20.358], [0.576, 2.475, 20.688], [9.572, 6.073, 24.468], [5.616, 4.33, 24.845], [9.691, 7.814, 20.687], [6.542, 4.355, 21.319], [0.366, 7.829, 24.835], [1.654, 2.997, 18.644], [5.141, 7.233, 16.586], [1.739, 7.828, 23.365], [8.647, 2.174, 17.7], [8.425, 4.327, 24.897], [10.4, 3.872, 14.118], [0.366, 4.323, 24.843], [1.148, 5.924, 19.012], [8.536, 9.697, 19.796], [3.494, 6.446, 15.801], [0.204, 2.255, 17.431], [10.478, 0.99, 19.044], [6.988, 7.822, 23.367], [4.107, 3.335, 19.624], [2.852, 2.579, 23.085], [1.808, 0.651, 21.004], [6.709, 0.344, 18.463], [8.319, 0.526, 15.703], [0.328, 2.569, 22.887], [8.112, 4.28, 18.52], [8.107, 6.073, 23.075], [8.79, 5.78, 19.711], [5.573, 2.585, 22.885], [6.989, 0.827, 23.367], [2.852, 9.578, 23.073], [10.408, 9.713, 20.786], [5.615, 0.829, 24.834], [8.406, 1.301, 19.716], [6.032, 9.648, 20.256], [8.426, 7.82, 24.894], [1.643, 7.432, 21.195], [8.101, 2.579, 23.08], [3.176, 7.831, 24.892], [9.643, 1.016, 21.34], [4.323, 2.579, 24.471], [4.1, 6.252, 20.301], [1.736, 0.827, 23.367], [1.242, 9.061, 19.322], [3.175, 0.826, 24.892], [10.184, 7.384, 17.486], [0.324, 9.578, 22.881], [5.616, 7.828, 24.838], [8.653, 7.769, 18.831], [0.106, 5.985, 20.821], [3.175, 4.33, 24.902], [4.324, 6.078, 24.471], [2.697, 7.284, 19.489], [5.575, 9.573, 22.878], [6.866, 0.847, 21.157], [1.291, 5.736, 15.723], [6.985, 2.78, 19.4], [0.331, 6.072, 22.888], [6.659, 7.975, 21.307], [0.366, 0.822, 24.841], [8.098, 9.574, 23.085], [7.285, 1.125, 16.977], [0.678, 5.43, 13.99], [8.671, 10.386, 12.706], [6.275, 6.542, 17.619], [0.433, 5.836, 17.328], [3.959, 8.978, 19.872], [2.505, 7.902, 17.399], [2.638, 0.275, 18.07], [10.384, 6.763, 13.296], [0.836, 1.998, 15.616], [3.258, 5.241, 17.555], [6.518, 7.717, 18.989], [0.298, 10.016, 16.588], [2.889, 8.632, 13.065], [6.659, 9.072, 13.766], [2.816, 7.711, 14.526], [0.942, 0.205, 11.997], [3.642, 2.599, 16.69], [6.594, 4.756, 12.703], [5.237, 2.971, 14.141], [8.143, 8.891, 17.253], [9.45, 3.272, 19.918], [7.669, 1.049, 11.87], [6.136, 5.171, 18.766], [4.994, 2.222, 15.647], [7.896, 6.03, 17.241], [2.303, 2.889, 13.565], [9.162, 9.482, 16.018], [9.146, 8.598, 14.554], [1.293, 9.356, 13.027], [3.043, 0.04, 19.802], [1.573, 9.386, 17.592], [1.266, 4.299, 21.258], [10.022, 4.313, 17.383], [3.278, 3.601, 18.13], [0.199, 1.438, 13.016]]}, "structure_after_r2SCAN": {"cell_angstrom": [10.5, 10.5, 30.0], "elements": "Si O Si O O Si Si O Si O O O O Si O Si O O O O Si O Si O O Si Si Si O O O O Si O O Si O O O Si O O O Si O Si O O O O O O O Si Si O O O O O O O Si Si Si O Si O O Si O O Hf Hf Hf Hf Hf O O O Hf Hf O Hf Hf O O O O O O Hf O O O O O O Hf Hf O Hf O O O O O O Hf O O O Hf O Hf O Hf Hf O O O O O Hf O Hf O O O O O Hf Hf O Hf Hf O O O O O O O O Ge Ge O Ge Ge O O O O O O O O Ge O O Ge O O O O O Ge O Ge O O Ge O O Ge Ge O O Ge O", "tags": "111100101001000000000101111000010101001010100010101100110001111111110011222122222111221121121212111112121112121222121121221212121221122121112122111111111111111111111111111111111111", "positions_angstrom": [[7.907, 5.148, 8.671], [8.276, 2.522, 12.018], [2.677, 1.714, 10.29], [4.329, 9.656, 13.543], [0.617, 8.298, 5.59], [5.634, 7.336, 8.27], [5.529, 4.162, 13.274], [6.863, 6.361, 8.72], [5.854, 10.056, 13.73], [8.092, 10.269, 7.666], [0.619, 5.64, 5.725], [4.724, 7.745, 9.542], [3.835, 1.949, 5.099], [0.667, 4.243, 6.555], [4.625, 6.351, 7.444], [8.202, 0.136, 6.071], [4.425, 3.103, 7.341], [7.179, 9.641, 5.26], [0.771, 4.534, 8.154], [8.822, 2.155, 8.3], [4.677, 1.736, 8.179], [7.587, 4.251, 10.044], [8.435, 2.931, 6.933], [2.426, 8.925, 9.523], [6.886, 2.312, 16.597], [2.932, 3.678, 12.265], [1.12, 2.262, 13.991], [1.352, 7.004, 6.186], [7.817, 1.752, 5.948], [5.42, 7.312, 5.098], [9.778, 3.491, 6.233], [0.289, 9.99, 10.516], [3.579, 0.453, 5.742], [6.293, 0.582, 12.567], [2.006, 3.444, 6.123], [3.16, 7.526, 10.005], [9.753, 10.49, 5.591], [1.272, 7.04, 7.819], [4.857, 5.105, 14.4], [5.799, 8.831, 5.664], [3.374, 7.634, 11.65], [2.869, 7.014, 5.637], [2.194, 3.132, 10.949], [7.788, 0.97, 8.714], [6.238, 1.427, 8.503], [0.658, 9.84, 6.087], [9.365, 5.794, 8.66], [2.009, 0.063, 5.533], [0.184, 6.684, 10.473], [0.725, 9.852, 7.696], [7.95, 0.387, 10.196], [5.878, 0.316, 15.269], [3.978, 0.544, 7.32], [3.627, 3.347, 5.945], [9.857, 6.434, 11.796], [1.722, 1.104, 9.161], [5.976, 8.555, 7.257], [4.214, 4.76, 5.346], [7.401, 4.099, 7.456], [2.382, 6.15, 9.704], [8.665, 7.527, 12.077], [4.132, 1.894, 9.69], [8.002, 4.066, 11.569], [0.696, 5.999, 8.96], [8.444, 8.692, 13.163], [4.511, 3.83, 12.069], [1.294, 10.015, 9.17], [9.342, 4.904, 11.862], [4.566, 9.791, 5.181], [4.319, 6.324, 5.841], [2.671, 0.634, 11.52], [2.378, 5.092, 12.826], [7.575, 3.863, 23.141], [10.162, 2.11, 24.24], [4.912, 9.112, 24.233], [6.061, 2.154, 20.529], [10.165, 9.109, 24.237], [9.016, 0.363, 24.665], [6.166, 5.611, 22.657], [3.444, 5.612, 22.852], [2.328, 3.863, 23.144], [6.543, 5.714, 20.445], [5.05, 0.332, 20.145], [1.106, 2.046, 20.482], [10.162, 5.608, 24.239], [6.206, 3.866, 24.616], [10.249, 7.383, 20.468], [7.091, 3.899, 21.104], [0.956, 7.365, 24.606], [2.153, 2.648, 18.486], [5.613, 6.866, 16.384], [2.329, 7.363, 23.136], [9.133, 1.716, 17.541], [9.014, 3.863, 24.668], [10.738, 3.647, 14.122], [0.955, 3.858, 24.614], [1.596, 5.5, 18.828], [9.103, 9.278, 19.564], [3.863, 6.195, 15.658], [0.679, 1.874, 17.302], [11.026, 0.561, 18.882], [7.578, 7.358, 23.138], [4.608, 2.966, 19.504], [3.442, 2.115, 22.856], [2.363, 0.227, 20.816], [7.174, -0.085, 18.295], [8.719, 0.17, 15.547], [0.917, 2.105, 22.658], [8.576, 3.847, 18.303], [8.696, 5.609, 22.846], [9.224, 5.346, 19.551], [6.163, 2.121, 22.656], [7.579, 0.363, 23.138], [3.441, 9.113, 22.844], [10.947, 9.29, 20.568], [6.205, 0.364, 24.605], [8.926, 0.865, 19.536], [6.528, 9.195, 20.016], [9.016, 7.356, 24.665], [2.208, 6.939, 20.967], [8.691, 2.114, 22.851], [3.765, 7.366, 24.663], [10.172, 0.574, 21.156], [4.912, 2.114, 24.242], [4.682, 5.878, 20.155], [2.326, 0.362, 23.138], [1.849, 8.68, 19.16], [3.765, 0.361, 24.664], [10.664, 7.006, 17.354], [0.914, 9.114, 22.652], [6.206, 7.363, 24.609], [9.127, 7.354, 18.651], [0.608, 5.548, 20.617], [3.765, 3.866, 24.673], [4.914, 5.613, 24.242], [3.254, 6.786, 19.24], [6.164, 9.108, 22.649], [7.391, 0.379, 20.952], [1.744, 5.397, 15.62], [7.495, 2.343, 19.232], [0.921, 5.608, 22.659], [7.263, 7.532, 21.072], [0.956, 0.358, 24.612], [8.688, 9.11, 22.856], [7.68, 0.751, 16.81], [1.022, 5.182, 13.885], [8.87, 10.157, 12.613], [6.762, 6.138, 17.369], [0.859, 5.442, 17.172], [4.496, 8.532, 19.634], [2.994, 7.552, 17.22], [3.158, -0.108, 17.849], [10.702, 6.516, 13.238], [1.235, 1.658, 15.493], [3.751, 5.047, 17.585], [6.996, 7.29, 18.767], [0.745, 9.64, 16.443], [3.088, 8.509, 13.069], [6.911, 8.813, 13.748], [3.114, 7.49, 14.475], [1.092, -0.004, 11.984], [4.105, 2.472, 16.547], [6.898, 4.665, 12.63], [5.793, 2.765, 14.072], [8.611, 8.482, 17.082], [9.984, 2.84, 19.708], [7.856, 0.862, 11.829], [6.614, 4.748, 18.52], [5.475, 2.036, 15.564], [8.392, 5.612, 17.035], [2.624, 2.658, 13.531], [9.593, 9.151, 15.862], [9.462, 8.327, 14.388], [1.506, 9.259, 13.141], [3.55, -0.421, 19.573], [2.063, 9.024, 17.399], [1.805, 3.862, 21.052], [10.465, 3.914, 17.22], [3.756, 3.353, 18.049], [0.383, 1.285, 12.954]]}, "run_times": ["melt and quench of 2 cells with the learned potential PET-MAD, 64 runs (180 atoms): 3,212 to 9,440 s each on 4 vCPUs (AMD EPYC, Intel Xeon).", "r²SCAN relaxation, 128 runs (180 atoms): 86 to 940 s each on 16 vCPUs (AMD EPYC, Intel Xeon).", "HSE06 single point, 4 runs (180 atoms): 495 to 1,134 s each on 16 vCPUs (AMD EPYC)."]}